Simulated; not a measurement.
{"property": "core-level binding energies and their shifts (XPS)", "surface": "β-Si₃N₄(0001) with 6.0 OH and 6.0 NH per nm²", "species": "Zr(NEtMe)4 (tetrakis(ethylmethylamido)zirconium), after a reaction on the surface. It has become C12H33N4Zr (with H from the slab, bonded to the surface's O). Within the slab 1 O–H bond opened.", "structure_from": "r²SCAN+rVV10 in our DFT code relaxed it, after a search with a learned potential. That search was for the whole adsorbate and met this product on the way, so other products may lie lower, and the barrier to it wasn't calculated. In that functional it lies at -2.01 eV from the clean slab and the free adsorbate.", "series": ["Core levels of the products of the adsorption of compounds of Zr on β-Si₃N₄(0001) with 6.0 OH and 6.0 NH per nm², changing the ligands", "Core levels of the products of the adsorption of Zr(NEtMe)4 on β-Si₃N₄(0001), changing how the surface is ended"], "slab": "The slab was cut from the bulk crystal, with five atomic planes. Its lowest layers are held at the bulk's places, and their cut bonds are capped with H. Its top was annealed with the learned potential PET-MAD-S 1.6, and r²SCAN+rVV10 then chose among several forms. Here its cell has 45 Si, 64 N, 68 H, 9 O, Zr and 12 C in all, on 1.50 nm², which makes 0.67 of the added species per nm². The crystal's own narrow channels run straight through the slab, to its held back. Its lowest empty level lies at its back. The clean face is metastable, as a rearranged form of a slab of 150 atoms lies about 5.2 eV lower in r²SCAN+rVV10.", "definition": "A binding energy is the energy that takes one electron out of that atom's core shell, with the other electrons relaxed and the nuclei held, as in the main line of an X-ray photoelectron spectrum (XPS). It counts from the clean face's vacuum level, with the substrate's own lines held where they are on the clean face, as spectra are aligned in practice. A measured spectrum counts from the sample's Fermi level, and so lies several eV lower, so it's the distances between the lines here, the substrate's included, that compare with one. A shift is this line less the other, so that a positive one is a higher binding energy. Its initial-state part is the change in the depth of the shell's Kohn–Sham level without a hole, and its final-state part is the rest, which is negative where the hole is better screened. Satellites, multiplets and vibrations are left out.", "method": "Plane-wave PAW DFT in VASP 6.6.1, in r²SCAN, HSE06 and PBEsol, all on that one structure, with a cutoff of 450 eV, real-space projectors, Gaussian smearing of 0.05 eV, the Γ point, and the Coulomb kernel cut off across the vacuum. The PAW files are Si_GW, N_GW, H, O, Zr_sv and C. Each energy is the difference of two self-consistent total energies, with and without the hole (ΔSCF). The hole is spherical and has no spin, and the rest of the core is frozen. The runs have no spin. The electron leaves the slab. Our own classical correction turns the thin slab, with a hole in every cell, into a thick solid with one hole. It treats the hole as a charge in a layered dielectric (after Komsa and Pasquarello, Phys. Rev. Lett. 110, 095505, 2013), whose permittivity is the slab's own answer to a field in r²SCAN. With a hole the bands' fillings are held, with few or no empty bands, so VASP's warnings of too few bands and of their order are expected. The energy is minimised until a step gains under 3 meV, or for at most 16 steps (twice, if those still gain over 30), in PBEsol from the ground state's orbitals, and then in each other functional from the last one's. That aims at the state which grows out of the ground state, though where the hole pulls an empty level down, electrons can drift into it. Charges are Bader's, from critic2, and count the hole's own. They're only a rough guide to a shift, since a hole makes its atom's basin swell, and the border between two atoms of one element moves easily. So a species' gain of Bader electrons overstates what the hole draws from the slab, most of all where its atom is bonded to the surface. A bond here is a distance within about 0.4 Å of the sum of two covalent radii.", "scale": "The calculation gives only differences, so each functional is made to match one measured line of each element, which no shift depends on: Zr 3d5/2 at 178.8 eV from the Fermi level in zirconium (as given by the X-Ray Data Booklet), with HSE06 made to match r²SCAN on ZrCl4 gas instead; N 1s at 405.52 eV in NH3 gas (as given by Jana and Herbert, 2023); C 1s at 290.84 eV in CH4 gas (as given by Wang and Chong, 2025); O 1s at 539.9 eV in H2O gas (as given by Ozaki et al., 2016); Si 2p3/2 at 107.1 eV in SiH4 gas (our estimate from the 107.3 eV that Ozaki et al., 2016 give for Si 2p, which we take for the doublet's centre). ", "known_errors": "Our lab check was on OH, water and small molecules on oxides, half of them on TiO₂. r²SCAN missed 14 measured shifts between two lines of one element in one sample by 0.30 eV on average, or 11% of their mean size (HSE06 by 0.31 eV and PBEsol by 0.29 eV), and by 1.1 at most, and had the right sign in 14 of the 14 of 0.2 eV or more. It missed 4 distances between lines of unlike elements by 0.34 eV on average, or 0.16% (HSE06 by 0.26 eV and PBEsol by 0.53 eV), and by 0.5 at most. That met our own marks. It had no case like this one, with such a species on this sort of substrate, so these values' errors may be larger. A transition metal's own line in a compound is less sure: r²SCAN missed 6 measured shifts of Ti, Cr, Fe and Co between gases by 0.45 eV on average, or 18% (HSE06 by 0.30 eV). The scale of Zr is set in a metallic crystal, and carries over to other materials less well. On such scales r²SCAN's binding energies of gases were off from measurements by -0.1 to +0.1 eV for Sn, -1.2 to -0.3 eV for Ti, -1.1 to -0.3 eV for Cr, +0.3 to +0.4 eV for Fe and +0.2 to +0.9 eV for Co (at most 0.3%), and no other element was tested. A distance between such a line and another element's has that error too, and shifts between like compounds should be surer. On the molecules by which we chose the PAW files, r²SCAN's shifts differed on average from those of all-electron PySCF, whose whole core relaxes, by 0.05 eV for Zr (2%; 4 molecules; 0.05 eV in the final-state part alone), 0.04 eV for N (1%; 8 molecules; 0.02 eV in the final-state part alone), 0.05 eV for C (1%; 10 molecules; 0.03 eV in the final-state part alone), 0.03 eV for O (2%; 8 molecules; 0.05 eV in the final-state part alone) and 0.18 eV for Si (7%; 6 molecules; 0.11 eV in the final-state part alone). In tests on a few insulators and semiconductors, a line moved by 0.03 eV on average and 0.16 at most with the holes twice as far apart, at the same coverage (21 holes, in PBEsol); by 0.03 eV on average and 0.10 at most with a thicker slab (9 holes, in PBEsol); by 0.01 eV on average and 0.08 at most with a finer k-mesh (15 holes, in PBEsol); by 0.03 eV on average and 0.13 at most with a cutoff of 600 eV and exact projectors (9 holes, in r²SCAN). Between our thin slabs of one compound, the distance of the substrate's own lines from each other varies by up to about 0.4 eV (0.7 in SrTiO₃). No shift of a surface species from a free molecule was checked against measurements, and such a one also has the error of the face's vacuum level. The lines are for this coverage, and include the field of the species in the other cells. In three PBEsol tests outside metals, a quarter of the coverage moved a line by 0.14 to 0.37 eV, or 14 to 27% of the species' change to the vacuum level. A line also depends on its structure: bonds 0.02 Å shorter moved one molecule's Hf 4f by 0.22 eV.", "substrate": {"about": "Its own lines are of a hole on one atom near the clean slab's middle, which is only 4 Å under its outermost atoms, moved by their initial-state shifts to the mean of that element's atoms there.", "binding_energy_eV": {"Si 2p3/2": {"r²SCAN": 107.09, "HSE06": 107.14, "PBEsol": 106.93}, "N 1s": {"r²SCAN": 402.82, "HSE06": 402.9, "PBEsol": 402.92}}, "standard_deviation_of_those_atoms'_levels_in_r²SCAN_eV": {"Si": 0.03, "N": 0.1}, "electronic_permittivity_in_the_slab's_middle_in_r²SCAN": 4.1, "change_of_the_vacuum_level_from_the_clean_face's_in_r²SCAN_eV": -0.73}, "lines": [{"line": "Zr 3d5/2", "atom": "Zr1", "which_is": "Zr in C12H33N4Zr, bonded to 4 N, and to O of the surface", "atoms_like_it_with_itself": 1, "bond_lengths_ang": {"N": [2.04, 2.04, 2.11, 2.4], "surface O": [2.23]}, "height_over_the_clean_face's_outermost_heavy_atom_ang": 2.3, "binding_energy_eV": {"r²SCAN": 185.7, "HSE06": 185.69, "PBEsol": 185.36}, "shifts": [{"from": "free Zr(NEtMe)4's Zr bonded to 4 N", "eV": {"r²SCAN": 0.55, "HSE06": 0.54, "PBEsol": 0.49}, "initial-state_part_in_r²SCAN_eV": 1.32, "final-state_part_in_r²SCAN_eV": -0.77}], "in_r²SCAN": {"bader_charge_without_and_with_the_hole_e": [2.39, 2.3], "species'_gain_of_bader_electrons_with_the_hole": 0.13, "correction_for_the_hole's_images_already_included_eV": 2.56}}, {"line": "N 1s", "atom": "N2", "which_is": "N in C12H33N4Zr, bonded to 2 C and Zr", "atoms_like_it_with_itself": 3, "bond_lengths_ang": {"C": [1.44, 1.45], "Zr": [2.04]}, "height_over_the_clean_face's_outermost_heavy_atom_ang": 2.5, "binding_energy_eV": {"r²SCAN": 402.71, "HSE06": 402.74, "PBEsol": 402.87}, "shifts": [{"from": "the substrate's own line", "eV": {"r²SCAN": -0.11, "HSE06": -0.17, "PBEsol": -0.04}, "initial-state_part_in_r²SCAN_eV": -0.28, "final-state_part_in_r²SCAN_eV": 0.17}, {"from": "free Zr(NEtMe)4's N bonded to 2 C and Zr", "eV": {"r²SCAN": 0.06, "HSE06": 0.06, "PBEsol": 0.04}, "initial-state_part_in_r²SCAN_eV": 0.85, "final-state_part_in_r²SCAN_eV": -0.79}], "in_r²SCAN": {"bader_charge_without_and_with_the_hole_e": [-1.29, -1.2], "species'_gain_of_bader_electrons_with_the_hole": 0.08, "range_of_the_like_atoms'_initial-state_shifts_from_this_one_eV": [-0.3, 0.03], "correction_for_the_hole's_images_already_included_eV": 2.54}}, {"line": "C 1s", "atom": "C3", "which_is": "C in C12H33N4Zr, bonded to 3 H and N", "atoms_like_it_with_itself": 1, "bond_lengths_ang": {"H": [1.09, 1.1, 1.1], "N": [1.45]}, "height_over_the_clean_face's_outermost_heavy_atom_ang": 5.1, "binding_energy_eV": {"r²SCAN": 290.53, "HSE06": 290.53, "PBEsol": 290.5}, "shifts": [{"from": "free Zr(NEtMe)4's C bonded to 3 H and N (the mean of 4 such atoms, at 290.77 eV in r²SCAN, which lie from 290.72 to 290.89)", "eV": {"r²SCAN": -0.25, "HSE06": -0.27, "PBEsol": -0.24}, "initial-state_part_in_r²SCAN_eV": 0.44, "final-state_part_in_r²SCAN_eV": -0.69}], "in_r²SCAN": {"bader_charge_without_and_with_the_hole_e": [0.36, -0.75], "species'_gain_of_bader_electrons_with_the_hole": 0.08, "correction_for_the_hole's_images_already_included_eV": 2.73}}, {"line": "C 1s", "atom": "C4", "which_is": "C in C12H33N4Zr, bonded to 3 H and N", "atoms_like_it_with_itself": 3, "bond_lengths_ang": {"H": [1.1, 1.1, 1.1], "N": [1.44]}, "height_over_the_clean_face's_outermost_heavy_atom_ang": 1.4, "binding_energy_eV": {"r²SCAN": 290.72, "HSE06": 290.74, "PBEsol": 290.65}, "shifts": [{"from": "free Zr(NEtMe)4's C bonded to 3 H and N (the mean of 4 such atoms, at 290.77 eV in r²SCAN, which lie from 290.72 to 290.89)", "eV": {"r²SCAN": -0.06, "HSE06": -0.06, "PBEsol": -0.1}, "initial-state_part_in_r²SCAN_eV": 1.0, "final-state_part_in_r²SCAN_eV": -1.06}], "in_r²SCAN": {"bader_charge_without_and_with_the_hole_e": [0.38, -0.74], "species'_gain_of_bader_electrons_with_the_hole": 0.08, "range_of_the_like_atoms'_initial-state_shifts_from_this_one_eV": [-0.09, 0.28], "correction_for_the_hole's_images_already_included_eV": 2.44}}, {"line": "N 1s", "atom": "N5", "which_is": "N in C12H33N4Zr, bonded to H, 2 C and Zr", "atoms_like_it_with_itself": 1, "bond_lengths_ang": {"H": [1.02], "C": [1.48, 1.49], "Zr": [2.4]}, "hydrogen_bonds": ["donated to O, 2.11 Å from the H"], "height_over_the_clean_face's_outermost_heavy_atom_ang": 2.2, "binding_energy_eV": {"r²SCAN": 405.46, "HSE06": 405.56, "PBEsol": 405.49}, "shifts": [{"from": "the substrate's own line", "eV": {"r²SCAN": 2.64, "HSE06": 2.65, "PBEsol": 2.58}, "initial-state_part_in_r²SCAN_eV": 1.87, "final-state_part_in_r²SCAN_eV": 0.77}, {"from": "free Zr(NEtMe)4's N bonded to 2 C and Zr", "eV": {"r²SCAN": 2.81, "HSE06": 2.88, "PBEsol": 2.66}, "initial-state_part_in_r²SCAN_eV": 3.0, "final-state_part_in_r²SCAN_eV": -0.19}], "in_r²SCAN": {"bader_charge_without_and_with_the_hole_e": [-1.21, -1.22], "species'_gain_of_bader_electrons_with_the_hole": 0.08, "correction_for_the_hole's_images_already_included_eV": 2.51}}, {"line": "C 1s", "atom": "C6", "which_is": "C in C12H33N4Zr, bonded to 2 H, N and C", "atoms_like_it_with_itself": 3, "bond_lengths_ang": {"H": [1.1, 1.11], "N": [1.45], "C": [1.52]}, "height_over_the_clean_face's_outermost_heavy_atom_ang": 3.0, "binding_energy_eV": {"r²SCAN": 290.61, "HSE06": 290.63, "PBEsol": 290.61}, "shifts": [{"from": "free Zr(NEtMe)4's C bonded to 2 H, N and C", "eV": {"r²SCAN": -0.17, "HSE06": -0.19, "PBEsol": -0.19}, "initial-state_part_in_r²SCAN_eV": 0.61, "final-state_part_in_r²SCAN_eV": -0.78}], "in_r²SCAN": {"bader_charge_without_and_with_the_hole_e": [0.46, -0.72], "species'_gain_of_bader_electrons_with_the_hole": 0.07, "range_of_the_like_atoms'_initial-state_shifts_from_this_one_eV": [-0.06, 0.13], "correction_for_the_hole's_images_already_included_eV": 2.56}}, {"line": "C 1s", "atom": "C7", "which_is": "C in C12H33N4Zr, bonded to 2 H, N and C", "atoms_like_it_with_itself": 1, "bond_lengths_ang": {"H": [1.09, 1.1], "N": [1.49], "C": [1.51]}, "height_over_the_clean_face's_outermost_heavy_atom_ang": 2.5, "binding_energy_eV": {"r²SCAN": 291.51, "HSE06": 291.57, "PBEsol": 291.47}, "shifts": [{"from": "free Zr(NEtMe)4's C bonded to 2 H, N and C", "eV": {"r²SCAN": 0.73, "HSE06": 0.75, "PBEsol": 0.67}, "initial-state_part_in_r²SCAN_eV": 1.46, "final-state_part_in_r²SCAN_eV": -0.73}], "in_r²SCAN": {"bader_charge_without_and_with_the_hole_e": [0.3, -0.78], "species'_gain_of_bader_electrons_with_the_hole": 0.07, "correction_for_the_hole's_images_already_included_eV": 2.53}}, {"line": "C 1s", "atom": "C8", "which_is": "C in C12H33N4Zr, bonded to 3 H and C", "atoms_like_it_with_itself": 3, "bond_lengths_ang": {"H": [1.09, 1.09, 1.09], "C": [1.53]}, "height_over_the_clean_face's_outermost_heavy_atom_ang": 6.4, "binding_energy_eV": {"r²SCAN": 290.02, "HSE06": 290.02, "PBEsol": 290.03}, "shifts": [{"from": "free Zr(NEtMe)4's C bonded to 3 H and C", "eV": {"r²SCAN": -0.07, "HSE06": -0.08, "PBEsol": -0.06}, "initial-state_part_in_r²SCAN_eV": 0.62, "final-state_part_in_r²SCAN_eV": -0.69}], "in_r²SCAN": {"bader_charge_without_and_with_the_hole_e": [0.07, -1.06], "species'_gain_of_bader_electrons_with_the_hole": 0.08, "range_of_the_like_atoms'_initial-state_shifts_from_this_one_eV": [-0.05, 0.03], "correction_for_the_hole's_images_already_included_eV": 2.86}}, {"line": "C 1s", "atom": "C9", "which_is": "C in C12H33N4Zr, bonded to 3 H and C", "atoms_like_it_with_itself": 1, "bond_lengths_ang": {"H": [1.09, 1.09, 1.09], "C": [1.51]}, "height_over_the_clean_face's_outermost_heavy_atom_ang": 3.9, "binding_energy_eV": {"r²SCAN": 290.66, "HSE06": 290.67, "PBEsol": 290.62}, "shifts": [{"from": "free Zr(NEtMe)4's C bonded to 3 H and C", "eV": {"r²SCAN": 0.58, "HSE06": 0.57, "PBEsol": 0.53}, "initial-state_part_in_r²SCAN_eV": 1.22, "final-state_part_in_r²SCAN_eV": -0.64}], "in_r²SCAN": {"bader_charge_without_and_with_the_hole_e": [0.03, -1.12], "species'_gain_of_bader_electrons_with_the_hole": 0.06, "correction_for_the_hole's_images_already_included_eV": 2.62}}, {"line": "O 1s", "atom": "O10", "which_is": "surface O bonded to Si, and to Zr of the species", "atoms_like_it_with_itself": 1, "bond_lengths_ang": {"Si": [1.6], "species Zr": [2.23]}, "hydrogen_bonds": ["accepted from N, 1.88 Å from the H"], "height_over_the_clean_face's_outermost_heavy_atom_ang": 0.1, "binding_energy_eV": {"r²SCAN": 535.55, "HSE06": 535.52, "PBEsol": 535.62}, "in_r²SCAN": {"bader_charge_without_and_with_the_hole_e": [-1.55, -0.9], "correction_for_the_hole's_images_already_included_eV": 2.32}}], "agreement_of_the_functionals": {"shifts_whose_sign_they_agree_on": 7, "shifts_whose_sign_they_disagree_on": 0, "other_shifts_within_0.1_eV_of_zero_in_one_or_more": 4, "their_mean_span": "0.07 eV, or 9% of the shifts' mean size"}, "clean_face's_top_atoms'_binding_energies_in_r²SCAN_eV": ["O bonded to H and Si, 0.0 Å deep: 537.84", "N bonded to H and 2 Si, 1.4 Å deep: 403.61", "N bonded to 3 Si, 1.2 Å deep: 402.98", "N bonded to 3 Si, 2.8 Å deep: 403.04"], "structure": {"about": "In Å, with z along the outward normal. The atoms with lines are numbered, and the rest of the species and the slab's nearest atoms follow.", "cell_ang": [[13.158, 0.0, 0.0], [-6.579, 11.395, 0.0], [0.0, 0.0, 26.0]], "atoms": ["Zr1 0.00 0.00 0.00", "N2 -1.04 1.75 0.16", "C3 1.11 -1.05 2.76", "C4 2.29 -1.42 -0.89", "N5 -1.17 -2.09 -0.08", "C6 -0.78 3.06 0.70", "C7 -2.64 -2.14 0.19", "C8 0.00 1.39 4.06", "C9 -3.02 -1.69 1.58", "O10 -0.17 -0.15 -2.22", "H -1.11 -2.38 -1.06", "C 4.27 -0.34 0.98", "C 3.15 0.53 0.42", "N 2.03 -0.19 -0.18", "H 3.89 -1.06 1.71", "H 4.80 -0.88 0.20", "H 4.99 0.30 1.49", "H 3.59 1.24 -0.30", "H 2.73 1.14 1.23", "H 1.36 -1.97 -1.07", "H 2.72 -1.28 -1.89", "H 2.94 -2.10 -0.34", "C -0.71 0.46 3.09", "N 0.14 -0.18 2.10", "H 0.56 2.16 3.53", "H 0.70 0.86 4.70", "H -0.72 1.89 4.71", "H -1.24 -0.31 3.68", "H -1.48 1.03 2.56", "H 1.87 -0.49 3.32", "H 1.64 -1.66 2.02", "H 0.62 -1.73 3.47", "C 0.71 3.34 0.80", "C -2.46 1.51 -0.03", "H 1.18 3.28 -0.18", "H 1.19 2.62 1.46", "H 0.89 4.34 1.20", "H -1.24 3.16 1.70", "H -1.26 3.82 0.06", "H -2.64 0.49 -0.41", "H -2.89 2.20 -0.77", "H -3.03 1.61 0.90", "C -0.49 -3.16 0.68", "H -4.11 -1.74 1.68", "H -2.71 -0.66 1.78", "H -2.59 -2.32 2.36", "H -3.13 -1.52 -0.56", "H -2.98 -3.17 0.02", "H -0.96 -4.13 0.48", "H -0.53 -2.94 1.74", "H 0.56 -3.23 0.38", "Si -0.56 0.71 -3.51", "H 0.11 -1.90 -2.87", "H 4.02 -2.14 -2.98", "H 2.03 0.36 -2.97", "O -1.92 -3.86 -2.33", "H 3.97 0.53 -2.40", "H -3.37 0.03 -2.54", "H -2.55 1.75 -3.02", "O 4.72 -0.08 -2.29", "H -2.70 -3.31 -2.54", "O -4.24 -0.37 -2.32", "O -1.93 3.72 -2.33", "O 2.29 3.43 -2.31", "H 3.23 -3.90 -2.35", "O 2.32 -4.24 -2.25", "H -2.67 4.35 -2.49", "N -2.26 0.99 -3.64", "N 0.11 2.33 -3.45", "N 0.07 -2.51 -3.69", "N -0.13 -0.07 -5.03", "N 4.34 -2.83 -3.65", "N 2.49 0.98 -3.64", "Si -0.91 -3.88 -3.62", "H 3.21 3.74 -2.42"]}, "run_times": ["the ground state of a slab in VASP, in PBEsol and then r²SCAN and then HSE06, with its answer to a field (199 atoms): 1,726 s on 16 vCPUs (Intel Xeon).", "a core hole of a slab in VASP, in PBEsol and then r²SCAN and then HSE06, 10 runs (199 atoms): 1,098 to 2,286 s each on 16 vCPUs (AMD EPYC, Intel Xeon)."]}